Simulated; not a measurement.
{"formula": "CsI", "space_group": "Pm-3m", "property": "the optical frequencies, with the atoms that move in each", "method": {"name": "lattice dynamics at Γ, starting from the crystal as relaxed in PBE0", "program": "our DFT code", "run_in": "PBE0", "as_run": ["Our DFT code calculated the vibrations at Γ by perturbation theory in PBE0, for the relaxed crystal."], "in_general": "The harmonic frequencies at the zone centre of the primitive cell are calculated in the ground state's own method and magnetic order, for a metal or an insulator. They leave out the longitudinal shift, anharmonicity and the rest of the zone, so they can't show that a crystal is stable. Against 15 or more crystals' measurements, r²SCAN's and HSE06's highest frequency was typically 2 or 3% off, more if soft. Our DFT code gives the force constants, or VASP the forces on displaced atoms, from which our own scripts take them. The scripts impose the crystal's symmetry and the acoustic sum rule, and find the modes."}, "notes": ["Our DFT code calculated the vibrations at Γ by perturbation theory in PBE0, for the relaxed crystal."], "values": {"lowest_optical_vibration_at_Γ_in_cm⁻¹": 49, "highest_vibration_at_Γ_without_the_longitudinal_shift_in_cm⁻¹": 49}, "structure": {"cell": {"a": 4.642}, "sites": [["Cs", "1a", 0, 0, 0], ["I", "1b", 0.5, 0.5, 0.5]], "relaxed_in": "PBE0", "starting_structure": "a measured one from the Crystallography Open Database"}, "notes_on_the_results": {"notes": ["Optical vibrations at Γ in cm⁻¹: 49 (×3). Its kinetic energy is 51% I and 49% Cs. In a polar crystal these are the transverse frequencies.", "Each element's frequency in cm⁻¹, if one of its atoms moved in every primitive cell, all in step, with the other atoms held, as a root mean square over sites and directions: Cs 34 and I 35. The root mean square of all the frequencies at Γ, with the three acoustic ones as zero, is 35 cm⁻¹."]}, "run_times": {"this_calculation": ["Our DFT code, PBE0 DFPT Γ-point phonons with their ground state (2 atoms, 5×5×5 k-mesh): 92 s on 16 vCPUs (Intel Xeon)."]}}